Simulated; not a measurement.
{"formula": "RbCaF3", "space_group": "Pm-3m", "property": "relaxed structure and ground state", "method": {"name": "HSEsol", "program": "dft", "in_general": "The crystal is relaxed with density functional theory in a plane-wave PAW code, using HSEsol, a hybrid of PBEsol with a quarter of exact exchange at short range, with spin. DFT starts from a learned potential's guess (PET-MAD or PET-OMat) where that lies near the starting structure, and from the starting structure too where the guess goes far. A few collinear magnetic orders are tried wherever a moment survives, and the relaxation keeps the starting symmetry unless such an order lowers it. All this is at 0 K, for perfectly ordered crystals, without zero-point energy, spin–orbit coupling, a Hubbard U or long-range dispersion forces. Here r²SCAN relaxes each crystal first and searches its magnetic orders. HSEsol then relaxes it again on a coarser k-mesh, and its energy is corrected to the usual mesh by the change that r²SCAN shows between the two. In HSE06, where we tested it, that leaves an error of about 2 meV per atom in an insulator, and up to 20 in a metal. Where both functionals give a crystal no moments and a gap of over 0.15 eV, and r²SCAN shows that the coarser mesh displaces its structure, that is corrected in the same way.", "caveats": ["HSEsol keeps HSE06's screening length, which HSE06's authors chose partly by its agreement with 13 solids' measured band gaps, and this crystal may have been among them."]}, "structure": {"cell": {"a": 4.421}, "sites": [["Rb", "1a", 0, 0, 0], ["Ca", "1b", 0.5, 0.5, 0.5], ["F", "3c", 0, 0.5, 0.5]], "relaxed_in": "HSEsol", "starting_structure": "a measured one from the Crystallography Open Database", "before_relaxation": {"space_group": "Pm-3m", "cell": {"a": 4.445}, "sites": [["Rb", "1a", 0, 0, 0], ["Ca", "1b", 0.5, 0.5, 0.5], ["F", "3c", 0, 0.5, 0.5]]}}, "values": {"volume_Å3_per_atom": 17.28, "density_g_per_cm3": 3.51, "formation_energy_eV_per_atom": -3.595, "band_gap_eV": 8.66, "least_direct_gap_eV": 8.79, "magnetic_order": "none"}, "measured": ["Measured at an unlisted temperature: a = 4.445 Å (Journal of Physics C 14, 1713, 1981; COD 1530112). The relaxed volume is 1.6% smaller."], "notes_on_the_results": {"notes": ["Relaxed RbCaF₃: space group Pm-3m, 5 atoms in the primitive cell, 17.28 Å³ per atom, 3.51 g/cm³", "Neighbours: Rb has 12 F at 3.13 Å [RbF₁₂ cuboctahedron]. Ca has 6 F at 2.21 Å [CaF₆ octahedron]. F has 2 Ca at 2.21 Å (180° apart) and 4 Rb at 3.13 Å. The shortest Rb–Ca distance is 3.83 Å.", "Formation energy: −3.595 eV per atom, from bcc Rb (space group Im-3m), fcc Ca (space group Fm-3m) and F₂ molecules.", "Magnetism: no moments.", "r²SCAN had relaxed the crystal to 17.62 Å³ per atom.", "Band gap (HSEsol): 8.66 eV, indirect, from R to Γ. The least direct gap is 8.79 eV, at Γ. On this structure r²SCAN's gap is 7.55 eV, and its least direct gap is 7.66 eV."]}, "run_times": {"this_calculation": ["r²SCAN single point, 4 runs (5 atoms): from 4 s to 5 s (both of those: 500 k-points) on 4 vCPUs, summing to 18 s.", "r²SCAN relaxation (5 atoms, 5×5×5 k-mesh, 4 steps): 5 s on 4 vCPUs (AMD EPYC).", "HSEsol relaxation (5 atoms, 32 k-points, 4 steps): 7 s on 16 vCPUs (AMD EPYC).", "r²SCAN single point with band energies, 2 runs (5 atoms, 5×5×5 k-mesh): 4 s (bands at 4 k-points) and 6 s (bands at 49 k-points) on 4 vCPUs (Intel Xeon).", "HSEsol single point (5 atoms, 54 k-points): 3 s on 16 vCPUs (AMD EPYC).", "Together these used 4.9 vCPU-minutes."]}}